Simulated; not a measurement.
{"series": "Core levels after a step on Ge(100)-(2×1), with one H on each dimer atom: a precursor of Si binds at Ge–H and loses Cl as HCl", "what_changes": "the rest of the precursor", "about": "These values are gathered from the members' own records, and the series may have further members that aren't given here. A pair of members is compared in the methods that have both. The methods disagree on it if two put it in opposite orders, each by more than any stated margin, and it's otherwise too close to tell if one is within that margin. Signs are counted likewise. A percentage is null where the mean size is within the margin. Agreement between methods doesn't show that they're right.", "quantities": [{"quantity": "Si 2p3/2 binding energy from the clean face's vacuum level, in eV", "methods_and_checks": ["Plane-wave PAW DFT in VASP 6.6.1, as the difference of total energies with and without a core hole, corrected on a surface for the hole's periodic images. Each functional takes the same structure, which r²SCAN+rVV10 in our DFT code relaxed, mostly from a learned potential's proposal. Each element's binding energies are tied to one measured line, so the functionals' agreement on their size shows little, and it's their changes between members that test them. The runs have a frozen core, and on our test molecules r²SCAN's 2p shifts of Al, Si, P and S were on average 6 to 7% larger than all-electron PySCF's, by up to 0.6 eV, and some metals' were off by as large a share or more. A small shift whose initial- and final-state parts nearly cancel can be off by a larger one. A member with unlike atoms of an element gives the sort that its note names. Unless the quantity names an element, that atom can be of another element from one member to the next, as the one that binds comes first. Outside metals each face has its own zero, its vacuum level, so a change of binding energy between faces includes that of their potentials, and spectra wouldn't show it as it stands. Members can differ in their site and coverage, and their own records have the known errors."], "members": [{"member": "SiCl₄", "note": "2p3/2 of Si in Cl3Si, bonded to 3 Cl, and to Ge of the surface; its sort is unchecked against measurements", "r²SCAN": 106.96, "HSE06": 107.04, "PBEsol": 106.79}, {"member": "Si₂Cl₆", "note": "2p3/2 of Si in Cl5Si2, bonded to 2 Cl and Si, and to Ge of the surface; its sort is unchecked against measurements", "r²SCAN": 106.24, "HSE06": 106.34, "PBEsol": 106.15}], "agreement": {"margin": 0.1, "all methods": {"on_each_member's_sign": {"agree": 2, "disagree": 0}, "on_each_pair's_order": {"agree": 1, "disagree": 0}}, "HSE06 against r²SCAN": {"on_each_member's_sign": {"agree": 2, "disagree": 0}, "on_each_pair's_order": {"agree": 1, "disagree": 0}, "mean_difference": 0.09, "mean_absolute_difference_as_percent_of_the_mean_size": 0.1, "mean_absolute_difference_in_changes_between_members_as_percent_of_their_mean_size": 2.8}, "PBEsol against r²SCAN": {"on_each_member's_sign": {"agree": 2, "disagree": 0}, "on_each_pair's_order": {"agree": 1, "disagree": 0}, "mean_difference": -0.13, "mean_absolute_difference_as_percent_of_the_mean_size": 0.1, "mean_absolute_difference_in_changes_between_members_as_percent_of_their_mean_size": 11.1}}}, {"quantity": "Cl 2p3/2 binding energy from the clean face's vacuum level, in eV", "methods_and_checks": ["Plane-wave PAW DFT in VASP 6.6.1, as the difference of total energies with and without a core hole, corrected on a surface for the hole's periodic images. Each functional takes the same structure, which r²SCAN+rVV10 in our DFT code relaxed, mostly from a learned potential's proposal. Each element's binding energies are tied to one measured line, so the functionals' agreement on their size shows little, and it's their changes between members that test them. The runs have a frozen core, and on our test molecules r²SCAN's 2p shifts of Al, Si, P and S were on average 6 to 7% larger than all-electron PySCF's, by up to 0.6 eV, and some metals' were off by as large a share or more. A small shift whose initial- and final-state parts nearly cancel can be off by a larger one. A member with unlike atoms of an element gives the sort that its note names. Unless the quantity names an element, that atom can be of another element from one member to the next, as the one that binds comes first. Outside metals each face has its own zero, its vacuum level, so a change of binding energy between faces includes that of their potentials, and spectra wouldn't show it as it stands. Members can differ in their site and coverage, and their own records have the known errors."], "members": [{"member": "SiCl₄", "note": "2p3/2 of Cl in Cl3Si, bonded to Si; its sort is unchecked against measurements", "r²SCAN": 204.35, "HSE06": 204.31, "PBEsol": 204.28}, {"member": "Si₂Cl₆", "note": "2p3/2 of Cl in Cl5Si2, bonded to Si; its sort is unchecked against measurements", "r²SCAN": 204.91, "HSE06": 204.9, "PBEsol": 204.8}], "agreement": {"margin": 0.1, "all methods": {"on_each_member's_sign": {"agree": 2, "disagree": 0}, "on_each_pair's_order": {"agree": 1, "disagree": 0}}, "HSE06 against r²SCAN": {"on_each_member's_sign": {"agree": 2, "disagree": 0}, "on_each_pair's_order": {"agree": 1, "disagree": 0}, "mean_difference": -0.025, "mean_absolute_difference_as_percent_of_the_mean_size": 0.0, "mean_absolute_difference_in_changes_between_members_as_percent_of_their_mean_size": 5.4}, "PBEsol against r²SCAN": {"on_each_member's_sign": {"agree": 2, "disagree": 0}, "on_each_pair's_order": {"agree": 1, "disagree": 0}, "mean_difference": -0.09, "mean_absolute_difference_as_percent_of_the_mean_size": 0.0, "mean_absolute_difference_in_changes_between_members_as_percent_of_their_mean_size": 7.1}}}, {"quantity": "shift from the substrate's own line, of a surface atom that the species has changed, in eV", "methods_and_checks": ["Plane-wave PAW DFT in VASP 6.6.1, as the difference of total energies with and without a core hole, corrected on a surface for the hole's periodic images. Each functional takes the same structure, which r²SCAN+rVV10 in our DFT code relaxed, mostly from a learned potential's proposal. Each element's binding energies are tied to one measured line, so the functionals' agreement on their size shows little, and it's their changes between members that test them. The runs have a frozen core, and on our test molecules r²SCAN's 2p shifts of Al, Si, P and S were on average 6 to 7% larger than all-electron PySCF's, by up to 0.6 eV, and some metals' were off by as large a share or more. A small shift whose initial- and final-state parts nearly cancel can be off by a larger one. A member with unlike atoms of an element gives the sort that its note names. Unless the quantity names an element, that atom can be of another element from one member to the next, as the one that binds comes first. Outside metals each face has its own zero, its vacuum level, so a change of binding energy between faces includes that of their potentials, and spectra wouldn't show it as it stands. Members can differ in their site and coverage, and their own records have the known errors."], "members": [{"member": "SiCl₄", "note": "3d5/2 of surface Ge bonded to 3 Ge, and to Si of the species; its sort is unchecked against measurements", "r²SCAN": 0.1, "HSE06": 0.13, "PBEsol": 0.09}, {"member": "Si₂Cl₆", "note": "3d5/2 of surface Ge bonded to 3 Ge, and to Si of the species; its sort is unchecked against measurements", "r²SCAN": 0.08, "HSE06": 0.11, "PBEsol": 0.06}], "agreement": {"margin": 0.1, "all methods": {"on_each_member's_sign": {"agree": 0, "disagree": 0, "too_close_to_tell": 2}, "on_each_pair's_order": {"agree": 0, "disagree": 0, "too_close_to_tell": 1}}, "HSE06 against r²SCAN": {"on_each_member's_sign": {"agree": 0, "disagree": 0, "too_close_to_tell": 2}, "on_each_pair's_order": {"agree": 0, "disagree": 0, "too_close_to_tell": 1}, "mean_difference": 0.03, "mean_absolute_difference_as_percent_of_the_mean_size": null, "mean_absolute_difference_in_changes_between_members_as_percent_of_their_mean_size": null}, "PBEsol against r²SCAN": {"on_each_member's_sign": {"agree": 0, "disagree": 0, "too_close_to_tell": 2}, "on_each_pair's_order": {"agree": 0, "disagree": 0, "too_close_to_tell": 1}, "mean_difference": -0.015, "mean_absolute_difference_as_percent_of_the_mean_size": null, "mean_absolute_difference_in_changes_between_members_as_percent_of_their_mean_size": null}}}]}